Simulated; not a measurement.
{"step": "Ti(N(CH3)2)Cl* → Ti(N(CH3)2)* + Cl*", "face": "TiN(100)", "about": "Part of a network of reactions for the thermal atomic layer deposition of TiN on itself. The slab was cut from the crystal at rev-vdW-DF2's lattice (a = 4.230 Å), and is 6.4 Å thick, with its lowest 50% of atoms held and N and Ti outermost. In rev-vdW-DF2 it had the lowest surface energy of 6 endings with the film's own formula, of 6 low-index faces that aren't polar, each in its smallest cell. In rev-vdW-DF2's tests of this slab with Cl, CO and an adatom, a finer k-mesh than the energies' moved an energy of adsorption by up to 0.03 eV (1.4%), a wider cell (where the site was the same) by 0.010 eV (0.5%), and more held layers by 0.12 eV (6.2%), where the percentages are of those energies' mean size. Its low work function can bring the program's warning of density in the vacuum, but 7.5 Å more vacuum moved the energies of NH₃, NH₂ and Br by under 0.001 eV (0.1% of their binding). Vibrations are taken on a rigid slab, so by the reduced mass the stretch of a bond to one of its N, other than H's, can be a quarter or more too low.", "method": "Plane-wave PAW DFT in our DFT code. rev-vdW-DF2 made the structures and vibrations, from starts that learned potentials proposed, and r²SCAN+rVV10, optB88-vdW and RPBE are single points on those structures. optB88-vdW is close kin to rev-vdW-DF2, so their agreement shows little, and RPBE has no dispersion, so it binds large fragments too weakly. A star marks what is adsorbed. Each fragment is alone in its cell on a clean face, where a film that grows is crowded and rough. Energies are electronic, with no zero-point energy unless they say so. The slab is Ti48N48, with its lowest 48 atoms held, in a cell of 1.07 nm² by 22.5 Å, with a dipole correction. Its k-mesh is 2×2 shifted for structures and 3×3 for energies, which are extrapolated from a Gaussian smearing of 0.2 eV. Each energy had a search for lower electronic states. rev-vdW-DF2's also tested for a magnet, and the other methods have spin only where it found one. Wavenumbers are with the slab held still, so by the reduced mass the stretch of a bond to one of its atoms is too low, by up to about half where that atom is much the lighter. Reactants and products are each at their lowest found, and apart, from runs that aren't among those timed here. Atoms count as bonded within 1.22 times the sum of their covalent radii plus 0.1 Å, and hollows of different stacking aren't told apart.", "search": "The learned potential PET-MAD began 18 scans and 40 guesses with the bonds half made, and refined the lowest, which it also tried at 24 other places. Another learned potential climbed from 32 copies of the lowest tops. DFT tried 2 of the lowest paths, and a lower one may exist. Moves between sites and conformers are taken to be faster than the step. One calculator jumped between all these structures, which is the likely cause of any warning on its trajectory's energy.", "known_errors": ["Against 15 barriers of small molecules on Ru, Rh, Ir and NiAl, derived from measurements (three are those of functionals that match molecular beams, one of them RPBE), the mean absolute error was 0.41 eV (46% of the mean size) in rev-vdW-DF2, 0.50 (55%) in r²SCAN+rVV10, 0.35 (39%) in optB88-vdW and 0.16 (18%) in RPBE. On average rev-vdW-DF2 put the 7 from the gas 0.56 eV (77%) too low, the 5 splittings on the surface 0.29 eV (31%) too low and the 3 recombinations 0.28 eV (22%) too high. In rev-vdW-DF2, 29 differences between them of over 0.2 eV (0.87 on average) were 58% off, and 86% had the right sign. So rev-vdW-DF2 missed our pass mark (0.2 eV and 25%, with differences under 50% off and 85% right in sign). RPBE met it. Trends between faces are barely tested. No measured case had a halogen, a precursor or a large ligand, or was on Mo or a silicide.", "In all 26 whole reactions that were checked against tabulated enthalpies (of metal halides, carbonyls and RuO₄), all four methods put the way from the gaseous precursor to the film too far uphill, by a mean 1.6 to 1.9 eV a molecule (47% to 57% of the mean size). Their spread doesn't show this error, and how it's shared among the steps is unknown.", "A random 162 steps were searched again on PET-MAD alone, about three times as hard and from another seed. In rev-vdW-DF2 its top was over 0.1 eV lower (about 14% of a typical barrier) in 24, and that much higher in 11. Only 10 of the lower ones were converged saddles that lead to the products, and those were at most 0.5 eV lower.", "As a test of the program alone, VASP made r²SCAN+rVV10 single points on the same structures for 1099 steps of smaller fragments without spin. Its barriers differed from our DFT code's by a mean 0.004 eV (0.6% of their mean size), and by at most 0.03."], "outcome": "The top is a saddle that was converged on DFT's forces, with a negative curvature along its mode. DFT relaxations from its two sides gave the structures before and after it. Those could stop at 0.05 eV/Å, so either may be a shelf and no true minimum.", "top_above_the_reactants_eV": {"rev-vdW-DF2": 1.6, "r²SCAN+rVV10": 1.71, "optB88-vdW": 1.58, "RPBE": 1.59, "range": "0.13 eV, 8% of their mean size (0.13 eV without RPBE)"}, "reaction_energy_eV": {"rev-vdW-DF2": 1.59, "r²SCAN+rVV10": 1.46, "optB88-vdW": 1.56, "RPBE": 1.45, "range": "0.14 eV, 9% of their mean size (0.13 eV without RPBE)", "signs": "agree"}, "rates": {"about": "By transition-state theory, at kT/h over the highest in free energy of the top and the two sides, with no tunnelling, diffusion or count of equivalent paths. Where two fragments meet, a constant is per site, and is to be multiplied by both coverages. The adsorbate's atoms vibrate harmonically on a rigid slab, with imaginary modes and those under 50 cm⁻¹ raised to that, which understates the entropy of what is loosely bound.", "°C": [200, 300, 400], "forward": {"rev-vdW-DF2_zero_point_change_to_the_top_eV": -0.02, "rev-vdW-DF2_prefactor_over_the_top_at_300_°C_per_s": "5.0e+12", "log10_rate_constant_per_s": {"rev-vdW-DF2": [-4.2, -1.2, 0.9], "r²SCAN+rVV10": [-5.3, -2.2, 0.1], "optB88-vdW": [-4.0, -1.1, 1.0], "RPBE": [-4.1, -1.1, 1.0], "range": [1.3, 1.1, 0.9], "range_without_RPBE": [1.3, 1.1, 0.9]}}, "backward": {"rev-vdW-DF2_zero_point_change_to_the_top_eV": 0.0, "rev-vdW-DF2_prefactor_over_the_top_at_300_°C_per_s": "2.5e+12", "log10_rate_constant_per_s": {"rev-vdW-DF2": [12.2, 12.3, 12.3], "r²SCAN+rVV10": [9.8, 10.2, 10.6], "optB88-vdW": [12.1, 12.1, 12.2], "RPBE": [10.9, 11.2, 11.4], "range": [2.4, 2.1, 1.7], "range_without_RPBE": [2.4, 2.1, 1.7]}}}, "in_rev-vdW-DF2": {"apart": {"Ti(N(CH3)2)Cl*": "Ti to 1 N and 4 Ti; N to 1 Ti; Cl to 1 Ti", "Ti(N(CH3)2)*": "Ti to 1 N and 4 Ti; N to 1 Ti", "Cl*": "Cl to 1 Ti"}, "along_the_path": {"before": {"eV_against_the_top_on_the_structures_mesh": -1.61, "parting_Ti1–Cl11_Å": 2.31, "bonded": "Ti to 1 N and 4 Ti; N to 1 Ti; Cl to 1 Ti"}, "top": {"eV_against_the_top_on_the_structures_mesh": 0.0, "parting_Ti1–Cl11_Å": 3.82, "bonded": "Ti to 1 N and 4 Ti; N to 1 Ti; Cl to 1 Ti"}, "after": {"eV_against_the_top_on_the_structures_mesh": -0.1, "parting_Ti1–Cl11_Å": 4.69, "bonded": "Ti to 1 N and 4 Ti; N to 1 Ti; Cl to 1 Ti"}}, "at_the_top": {"bonds_to_the_slab_Å": {"Ti1–N(s)": [1.88], "Ti1–Ti(s)": [2.83, 2.88, 3.01, 3.08], "N6–Ti(s)": [2.26], "Cl11–Ti(s)": [2.57]}, "own_bonds_Å": {"Ti1–N6": 2.03, "C2–N6": 1.47, "N6–C7": 1.47}, "bader_charge_e": -0.33, "bader_charges_e": {"Ti1": 1.01, "C2": 0.3, "N6": -1.17, "C7": 0.29, "Cl11": -0.75}, "work_function_eV": {"clean": 3.17, "with_it": 3.46}, "d_band_centre_of_the_bonded_atoms_when_clean_eV": 0.79, "largest_move_of_a_slab_atom_Å": 0.15, "wavenumbers_cm-1": "69i 73 80 93 101 117 175 188 226 227 261 264 334 385 505 884 1017 1056 1091 1102 1202 1369 1393 1411 1425 1442 1455 2847 2856 2904 2909 2999 3015", "structure_Å": "Ti1 0.00 0.00 1.89; C2 1.82 -2.21 2.90; H3 2.61 -1.55 2.50; H4 2.12 -3.26 2.74; H5 1.75 -2.05 3.99; N6 0.54 -1.93 2.24; C7 -0.50 -2.75 2.88; H8 -1.50 -2.49 2.48; H9 -0.31 -3.82 2.69; H10 -0.51 -2.61 3.98; Cl11 -1.97 3.23 2.39; Ti(s) 2.31 0.52 -0.08; Ti(s) -1.99 -0.37 -0.09; Ti(s) 0.61 -2.07 -0.02; Ti(s) -0.27 2.23 -0.11; N(s) 0.16 0.08 0.02; Ti(s) -2.72 3.78 0.00"}}, "run_times": ["a search for a fragment's poses with the learned potential PET-MAD (107 atoms): 647 s on 16 vCPUs (AMD EPYC).", "a search for a step's saddles with the learned potential PET-MAD (107 atoms): 959 s on 16 vCPUs (Intel Xeon).", "rev-vdW-DF2 search for a saddle and its ends in our DFT code, with the learned potential PET-MAD choosing the steps (107 atoms): 581 s on 16 vCPUs (AMD EPYC).", "rev-vdW-DF2 relaxation of a slab in our DFT code (96 atoms): 72 s on 16 vCPUs (Intel Xeon).", "rev-vdW-DF2 single point on a slab in our DFT code, with a search for lower electronic states, 3 runs (96 to 107 atoms): 50 to 1,267 s each on 16 vCPUs (AMD EPYC, Intel Xeon).", "r²SCAN+rVV10 single point on a slab in our DFT code, with a search for lower electronic states, 2 runs (96 to 107 atoms): 131 to 273 s each on 16 vCPUs (AMD EPYC, Intel Xeon).", "optB88-vdW single point on a slab in our DFT code, with a search for lower electronic states, 2 runs (96 to 107 atoms): 105 to 138 s each on 16 vCPUs (AMD EPYC, Intel Xeon).", "RPBE single point on a slab in our DFT code, with a search for lower electronic states, 2 runs (96 to 107 atoms): 47 to 56 s each on 16 vCPUs (AMD EPYC, Intel Xeon).", "searches for saddles and their ends with a learned potential, and not DFT (107 atoms): 13 s on one shared H100.", "rev-vdW-DF2 force constants of an adsorbate by finite differences in our DFT code, 2 runs (107 atoms): 389 to 611 s each on 16 vCPUs (AMD EPYC)."]}